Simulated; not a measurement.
{"step": "HCHO* → HCO* + H*", "face": "Ir(100)", "about": "Part of a network of reactions for the thermal atomic layer deposition of Ir on itself. The slab was cut from the crystal at rev-vdW-DF2's lattice (a = 3.859 Å), and is 7.7 Å thick, with its lowest 60% of atoms held. In rev-vdW-DF2 its surface energy is 22% above that of the lowest face that was tried, (111). In rev-vdW-DF2's tests of this slab with Cl, CO and an adatom, a finer k-mesh than the energies' moved an energy of adsorption by up to 0.009 eV (0.5%), a wider cell (where the site was the same) by 0.02 eV (0.9%), and more held layers by 0.06 eV (3.3%), where the percentages are of those energies' mean size. This face is as it was cut. A real clean Ir(100) takes on a denser, nearly hexagonal top layer, which many adsorbates undo, and which wasn't calculated.", "method": "Plane-wave PAW DFT in our DFT code. rev-vdW-DF2 made the structures and vibrations, from starts that learned potentials proposed, and r²SCAN+rVV10, optB88-vdW and RPBE are single points on those structures. optB88-vdW is close kin to rev-vdW-DF2, so their agreement shows little, and RPBE has no dispersion, so it binds large fragments too weakly. A star marks what is adsorbed. Each fragment is alone in its cell on a clean face, where a film that grows is crowded and rough. Energies are electronic, with no zero-point energy unless they say so. The slab is Ir80, with its lowest 48 atoms held, in a cell of 1.19 nm² by 22.5 Å, with a dipole correction. Its k-mesh is 2×2 shifted for structures and 3×3 shifted for energies, which are extrapolated from a Gaussian smearing of 0.2 eV. Each energy had a search for lower electronic states. rev-vdW-DF2's also tested for a magnet, and the other methods have spin only where it found one. Wavenumbers are with the slab held still, so by the reduced mass the stretch of a bond to one of its atoms is too low, by up to about half where that atom is much the lighter. Reactants and products are each at their lowest found, and apart, from runs that aren't among those timed here. Free molecules and solids were relaxed in rev-vdW-DF2 too, in cells and meshes of their own, and each method has one cutoff for them and the slab. Atoms count as bonded within 1.22 times the sum of their covalent radii plus 0.1 Å, and hollows of different stacking aren't told apart.", "search": "The learned potential PET-MAD began 18 scans and 40 guesses with the bonds half made, and refined the lowest, which it also tried at 24 other places. Another learned potential climbed from 32 copies of the lowest tops. DFT tried 1 of the lowest paths, and a lower one may exist. Moves between sites and conformers are taken to be faster than the step. One calculator jumped between all these structures, which is the likely cause of any warning on its trajectory's energy.", "known_errors": ["Against 15 barriers of small molecules on Ru, Rh, Ir and NiAl, derived from measurements (three are those of functionals that match molecular beams, one of them RPBE), the mean absolute error was 0.41 eV (46% of the mean size) in rev-vdW-DF2, 0.50 (55%) in r²SCAN+rVV10, 0.35 (39%) in optB88-vdW and 0.16 (18%) in RPBE. On average rev-vdW-DF2 put the 7 from the gas 0.56 eV (77%) too low, the 5 splittings on the surface 0.29 eV (31%) too low and the 3 recombinations 0.28 eV (22%) too high. In rev-vdW-DF2, 29 differences between them of over 0.2 eV (0.87 on average) were 58% off, and 86% had the right sign. So rev-vdW-DF2 missed our pass mark (0.2 eV and 25%, with differences under 50% off and 85% right in sign). RPBE met it. Trends between faces are barely tested. No measured case had a halogen, a precursor or a large ligand, or was on Mo or a silicide.", "A random 162 steps were searched again on PET-MAD alone, about three times as hard and from another seed. In rev-vdW-DF2 its top was over 0.1 eV lower (about 14% of a typical barrier) in 24, and that much higher in 11. Only 10 of the lower ones were converged saddles that lead to the products, and those were at most 0.5 eV lower.", "As a test of the program alone, VASP made r²SCAN+rVV10 single points on the same structures for 1099 steps of smaller fragments without spin. Its barriers differed from our DFT code's by a mean 0.004 eV (0.6% of their mean size), and by at most 0.03."], "outcome": "The top is a saddle that was converged on DFT's forces, with a negative curvature along its mode. DFT relaxations from its two sides gave the structures before and after it. Those could stop at 0.05 eV/Å, so either may be a shelf and no true minimum.", "top_above_the_reactants_eV": {"rev-vdW-DF2": 0.0, "r²SCAN+rVV10": 0.0, "optB88-vdW": 0.01, "RPBE": 0.0, "range": "0.01 eV, of values near zero (0.01 eV without RPBE)"}, "top_above_the_free_molecule_eV": {"rev-vdW-DF2": -1.48, "r²SCAN+rVV10": -1.83, "optB88-vdW": -1.36, "RPBE": -0.61, "range": "1.22 eV, 92% of their mean size (0.47 eV without RPBE)", "signs": "agree"}, "reaction_energy_eV": {"rev-vdW-DF2": -0.76, "r²SCAN+rVV10": -0.81, "optB88-vdW": -0.75, "RPBE": -0.74, "range": "0.07 eV, 9% of their mean size (0.06 eV without RPBE)", "signs": "agree"}, "rates": {"about": "By transition-state theory, at kT/h over the highest in free energy of the top and the two sides, with no tunnelling, diffusion or count of equivalent paths. Where two fragments meet, a constant is per site, and is to be multiplied by both coverages. The adsorbate's atoms vibrate harmonically on a rigid slab, with imaginary modes and those under 50 cm⁻¹ raised to that, which understates the entropy of what is loosely bound.", "°C": [200, 300, 400], "forward": {"rev-vdW-DF2_zero_point_change_to_the_top_eV": -0.04, "rev-vdW-DF2_prefactor_over_the_top_at_300_°C_per_s": "6.8e+12", "log10_rate_constant_per_s": {"rev-vdW-DF2": [13.0, 13.1, 13.1], "r²SCAN+rVV10": [13.0, 13.1, 13.1], "optB88-vdW": [13.0, 13.1, 13.1], "RPBE": [13.0, 13.1, 13.1], "range": [0.0, 0.0, 0.0], "range_without_RPBE": [0.0, 0.0, 0.0]}}, "backward": {"rev-vdW-DF2_zero_point_change_to_the_top_eV": 0.02, "rev-vdW-DF2_prefactor_over_the_top_at_300_°C_per_s": "7.2e+12", "log10_rate_constant_per_s": {"rev-vdW-DF2": [4.3, 5.9, 7.0], "r²SCAN+rVV10": [3.8, 5.5, 6.6], "optB88-vdW": [4.4, 6.0, 7.1], "RPBE": [4.5, 6.1, 7.2], "range": [0.7, 0.6, 0.6], "range_without_RPBE": [0.6, 0.5, 0.5]}}, "from_the_gas": {"about": "Of an ideal gas that is trapped at every collision, and then either leaves or takes this step, on 15 sites a nm².", "collisions_per_site_and_s_at_10_Pa": [15000.0, 13000.0, 12000.0], "log10_chance_per_collision": {"rev-vdW-DF2": [0.0, 0.0, 0.0], "r²SCAN+rVV10": [0.0, 0.0, 0.0], "optB88-vdW": [0.0, 0.0, 0.0], "RPBE": [0.0, -0.1, -0.2], "range": [0.0, 0.1, 0.2], "range_without_RPBE": [0.0, 0.0, 0.0]}}}, "in_rev-vdW-DF2": {"apart": {"HCHO*": "C to 2 Ir; H to 1 Ir; O to 2 Ir", "HCO*": "C to 2 Ir; O to 2 Ir", "H*": "H to 2 Ir"}, "along_the_path": {"before": {"eV_against_the_top_on_the_structures_mesh": 0.0, "parting_C1–H2_Å": 1.26, "bonded": "C to 2 Ir; H to 1 Ir; O to 2 Ir"}, "top": {"eV_against_the_top_on_the_structures_mesh": 0.0, "parting_C1–H2_Å": 1.35, "bonded": "C to 2 Ir; H to 1 Ir; O to 2 Ir"}, "after": {"eV_against_the_top_on_the_structures_mesh": -0.74, "parting_C1–H2_Å": 2.91, "bonded": "C to 2 Ir; H to 2 Ir; O to 2 Ir"}}, "at_the_top": {"bonds_to_the_slab_Å": {"C1–Ir(s)": [2.08, 2.24], "H2–Ir(s)": [1.72], "O4–Ir(s)": [2.15, 2.15]}, "own_bonds_Å": {"C1–H2": 1.35, "C1–H3": 1.11, "C1–O4": 1.41}, "bader_charge_e": -0.54, "bader_charges_e": {"C1": 0.26, "H2": 0.01, "H3": 0.1, "O4": -0.92}, "work_function_eV": {"clean": 5.81, "with_it": 5.5}, "d_band_centre_of_the_bonded_atoms_when_clean_eV": -2.02, "largest_move_of_a_slab_atom_Å": 0.12, "wavenumbers_cm-1": "261i 284 313 380 434 579 773 874 1089 1191 1792 2925", "structure_Å": "C1 0.00 0.00 1.54; H2 -1.24 -0.50 1.76; H3 0.34 -0.35 2.54; O4 -0.10 1.40 1.55; Ir(s) 1.26 -0.75 0.06; Ir(s) -1.52 -0.80 0.09; Ir(s) 1.33 1.99 0.06; Ir(s) -1.52 2.00 0.05"}}, "notes": ["No barrier was sought between the gas and its adsorbed state."], "run_times": ["a search for a fragment's poses with the learned potential PET-MAD (84 atoms): 285 s on 16 vCPUs (Intel Xeon).", "a search for a step's saddles with the learned potential PET-MAD (84 atoms): 1,394 s on 16 vCPUs (Intel Xeon).", "rev-vdW-DF2 search for a saddle and its ends in our DFT code, with the learned potential PET-MAD choosing the steps (84 atoms): 404 s on 16 vCPUs (AMD EPYC).", "rev-vdW-DF2 relaxation of a slab in our DFT code (80 atoms): 58 s on 16 vCPUs (Intel Xeon).", "rev-vdW-DF2 single point on a slab in our DFT code, with a search for lower electronic states, 3 runs (80 to 84 atoms): 42 to 564 s each on 16 vCPUs (AMD EPYC).", "r²SCAN+rVV10 single point on a slab in our DFT code, with a search for lower electronic states, 2 runs (80 to 84 atoms): 184 to 204 s each on 16 vCPUs (AMD EPYC).", "optB88-vdW single point on a slab in our DFT code, with a search for lower electronic states, 2 runs (80 to 84 atoms): 69 to 99 s each on 16 vCPUs (AMD EPYC, Intel Xeon).", "RPBE single point on a slab in our DFT code, with a search for lower electronic states, 2 runs (80 to 84 atoms): 84 to 100 s each on 16 vCPUs (Intel Xeon).", "searches for saddles and their ends with a learned potential, and not DFT (84 atoms): 16 s on one shared H100.", "rev-vdW-DF2 force constants of an adsorbate by finite differences in our DFT code (84 atoms): 484 s on 16 vCPUs (AMD EPYC)."]}